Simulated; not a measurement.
{"series": "Scattering at CoSi2(100), ending in Si, with roughness on the atoms' scale", "what_changes": "the roughness", "about": "These values are gathered from the members' own records, and the series may have further members that aren't given here. A pair of members is compared in the methods that have both. The methods disagree on it if two put it in opposite orders, each by more than any stated margin, and it's otherwise too close to tell if one is within that margin. Signs are counted likewise. A percentage is null where the mean size is within the margin. Agreement between methods doesn't show that they're right.", "quantities": [{"quantity": "drift_lost", "methods_and_checks": ["Plane-wave PAW DFT in the DFT code gave the probabilities with which the face reflects each Bloch state at the Fermi level of a half-infinite crystal into each other one. Boltzmann's equation then gave what that costs a current along the face, with the crystal's own band velocities and one mean free path for all states. Nothing is fitted. Structures were relaxed in r²SCAN (with rVV10 under a sheet), in cells about 1 nm wide, but for steps and ordered layers. A learned potential first relaxed any defects and roughness, and annealed or melted any cover that was laid at random, which may have ordered. All methods share those structures. Faces and their endings were chosen by their geometry, and not by their energies. drift_lost is 0 for a face that keeps every electron's velocity along it, and 1 for a diffuse one, and it passes 1 where electrons are turned back. One minus it is the specularity that gives a thick film the same resistivity under Fuchs' boundary condition on this crystal's own Fermi surface. That isn't the one that the free-electron formula would fit, nor the share that keeps its wavevector. The added resistivity times the thickness is for one such face on a film that is much thicker than the mean free path, and doesn't depend on that path. Both are means over the current's directions in the face, unless one is named. A point defect's cross-section is the rise in drift_lost over the flat bare face's, times the area for each defect. The atoms are frozen. Left out are roughness on scales beyond the cell, any conduction by surface states or by a covering layer itself, collisions while an electron lingers at the face, and a thin film's own quantised bands. This method missed its lab check. The main method differed from 14 measured rises in resistivity of thin single-crystal films, of 6 elemental metals, by a factor of 1.8 on average (all too low), with a guessed roughness or cover and the other face diffuse. In the one magnet it was over fourfold too low. It differed from 12 measured effects of covering or roughening a face by a factor of 2.0 on average, and on differences between one metal's covers did hardly better than predicting none. Nearly all of those measurements are from one laboratory. No compound has a firm check. Earlier calculations of scattering at faces missed too. For adsorbates in eight small cells, a cutoff of 570 eV, a thicker slab and a denser self-consistent mesh each moved drift_lost by at most 1.5%, four times the summed k-points by at most 3% (but one bare face's by 7%), and a deeper and finer relaxation by at most 6%. Cells 1.5 times as wide moved it by at most 3% for four rough faces and by +13% for an oxidised one, and raised four lone adsorbates' cross-sections by 0 to 23%. A smearing of 0.2 eV can itself change a face's reflections. Quantum wave packets, in tight-binding models fitted to DFT, were run on wide unrelaxed films 4 to 10 nm thick, with a lifetime of 15 fs. Their rise over the bulk's resistivity was the following multiple of this model's for the same finite film: 1.07 to 1.4 for rough Cu(111) and Cu(100), 1.4 to 1.6 for rough Rh(111), 1.6 to 2.4 for rough Mo(100), 0.8 to 0.9 for flat Cu(111), 1.2 to 1.3 for flat Rh(111), and 1.6 to 1.9 for flat Mo(100). On flat Cu(100) they gave a rise of 2 to 4%, where this model gives under 0.5%."], "members": [{"member": "flat and bare", "note": "In this cell the flat bare face is reconstructed, with its outermost atoms 0.23 Å rms off the crystal's period. It may differ in another cell or when warm.", "r²SCAN": 0.634, "PBEsol": 0.637, "LAK": 0.641}, {"member": "half of a further layer, on random sites", "note": "A whole layer of the conductor is 2.66 Å thick. In this cell the flat bare face is reconstructed, with its outermost atoms 0.23 Å rms off the crystal's period. It may differ in another cell or when warm. Its two samples' drift_lost differs by 0.09.", "r²SCAN": 0.726, "PBEsol": 0.762, "LAK": 0.704}, {"member": "half of a further layer, as a strip between two straight steps", "note": "A whole layer of the conductor is 2.66 Å thick. Its steps are about 15.0 Å apart. In this cell the flat bare face is reconstructed, with its outermost atoms 0.17 Å rms off the crystal's period. It may differ in another cell or when warm.", "r²SCAN": 0.466, "PBEsol": 0.471, "LAK": 0.456}], "agreement": {"margin": 0.02, "all methods": {"on_each_member's_sign": {"agree": 3, "disagree": 0}, "on_each_pair's_order": {"agree": 3, "disagree": 0}}, "PBEsol against r²SCAN": {"on_each_member's_sign": {"agree": 3, "disagree": 0}, "on_each_pair's_order": {"agree": 3, "disagree": 0}, "mean_difference": 0.0147, "mean_absolute_difference_as_percent_of_the_mean_size": 2.4, "mean_absolute_difference_in_changes_between_members_as_percent_of_their_mean_size": 12.7}, "LAK against r²SCAN": {"on_each_member's_sign": {"agree": 3, "disagree": 0}, "on_each_pair's_order": {"agree": 3, "disagree": 0}, "mean_difference": -0.00833, "mean_absolute_difference_as_percent_of_the_mean_size": 2.1, "mean_absolute_difference_in_changes_between_members_as_percent_of_their_mean_size": 11.2}}}]}